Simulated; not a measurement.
{"formula": "K2Ge(IO3)6", "space_group": "R-3", "property": "point defect", "of": {"defect": "interstitial H"}, "method": {"name": "DD-RSH-CAM supercell at one k-point, with the atoms held where r²SCAN left them after a search in PBEsol, and corrected for its size", "program": "VASP 6.6.1, with our DFT code for the band gap and the permittivities, and pydefect 0.10.1 for the correction"}, "notes": ["Charges from +1 to −1 were calculated, in a supercell of 54 atoms whose images lie 10.0 Å apart. There, at one mean-value k-point, away from Γ, VASP relaxed ten defect structures with PBEsol, and then, with r²SCAN, the best at each charge that the defect held. A relaxation stops, often at its first step in the second functional, once it is predicted to gain under 4 meV more in the first or 8 meV in the second, and that gain is counted. One that runs out of steps may have up to 50 meV left. The size correction (after Kumagai and Oba) uses a static permittivity of 11.4 to 13.1 by axis.", "Only its likeliest places were calculated, so a lower one may have been missed. Only the nearest neighbours are listed, so longer bonds may be left out.", "In our tests on nine oxides of Zn, Cd or main-group metals, DD-RSH-CAM's gap was always wider than the measured one, by 0.7 eV on average. So this gap may be too wide, and levels may lie nearer one edge or both than is given.", "The remaining notes are on the crystal's structure and ground state.", "The gap in r²SCAN is typically 20 to 30% too narrow, by our tests."], "caution": "Some of these results are doubtful; see the notes after them.", "values": {"host_band_gap_eV": 5.83, "stable_charges": [1, -1], "transition_levels": [{"charges": "+1/-1", "above_valence_band_eV": 3.61, "below_conduction_band_eV": 2.22}]}, "structure": {"cell": {"a": 11.167, "c": 11.394}, "sites": [["K", "6c", 0, 0, 0.3244], ["Ge", "3a", 0, 0, 0], ["I", "18f", 0.0208, 0.4104, 0.7742], ["O", "18f", 0.0532, 0.5716, 0.3611], ["O", "18f", 0.0641, 0.5362, 0.1205], ["O", "18f", 0.0794, 0.1556, 0.1013]], "relaxed_in": "r²SCAN", "starting_structure": "a measured one from the Crystallography Open Database"}, "ground_state": {"method": "r²SCAN", "program": "our DFT code", "energy_above_hull_meV_per_atom": 0, "magnetic_order": "none"}, "notes_on_the_results": {"notes": ["VASP then ran DD-RSH-CAM on three of the defect's structures and on the perfect cell, with the atoms held. Those are the states that were stable in r²SCAN or might become so, and the hybrid hasn't tested any other charge. The valence-band top is the perfect cell's highest level, moved by r²SCAN's step from its k-point to the true top, and the gap of 5.8 eV is DD-RSH-CAM's by our DFT code. These values leave out spin–orbit coupling, which narrows the ground state's gap by 0.05 eV. DD-RSH-CAM's share of exact exchange falls from 100% at short range to 26% at long range, which is the inverse of the crystal's electronic permittivity, and is half way between at 0.4 Å.", "As the Fermi level rises through the gap, the defect's charge goes from +1 to −1. (+1/−1) lies 3.61 eV above the valence-band top and 2.22 eV below the conduction-band bottom. It takes more than one electron at once (negative U), and there the charge 0 lies 0.34 eV higher.", "Counting from the valence-band top, the study from r²SCAN's energies, in HSE06's gap of 4.5 eV, has (+1/−1) at 2.79 eV. That puts (+1/−1) 1.74 eV below HSE06's conduction-band bottom.", "At a charge of +1, it has 1 O at 1.05 Å. At a charge of −1, it has 1 O at 0.98 Å, and one O atom has moved 0.8 Å off its site.", "At a charge of −1, DD-RSH-CAM leaves a force of 1.9 eV/Å, net of any in the perfect cell, on an atom, so that state might gain up to some tenths of an eV by relaxing.", "At a charge of −1 at least one starting structure didn't settle, or rearranged the whole cell, and is left out. In r²SCAN the lowest state at a charge of −1 came from the proton's own structure. From +1 to that state the H stays bonded to O, and one I–O bond lengthens from 1.91 to 2.93 Å."], "on_the_method": {"known_error": "This sort of defect wasn't checked systematically, but donors' levels deeper than 0.1 eV were 0.4 eV from measured ones on average, and anion vacancies' 0.2 eV."}}, "run_times": {"this_property": ["Our DFT code, r²SCAN DFPT permittivity and Born charges with their ground state (27 atoms, 3×3×3 k-mesh, further k-points of its own for the field's response): 32 s on 16 vCPUs (AMD EPYC).", "Our DFT code, RPA@r²SCAN dielectric matrix at one q-point with its ground state (27 atoms, 4 k-points, 1,711 empty bands, 150 eV screening cutoff): 35 s on 16 vCPUs (AMD EPYC).", "Our DFT code, DD-RSH-CAM single point (27 atoms, 3×3×3 k-mesh): 1.9 min on 16 vCPUs (Intel Xeon).", "Our DFT code, DD-RSH-CAM's screened stand-in single point with band energies (27 atoms, 3×3×3 k-mesh, bands at 2 k-points): 74 s on 16 vCPUs (AMD EPYC).", "Our DFT code, HSE06 single point with band energies (27 atoms, 3×3×3 k-mesh, bands at 2 k-points): 2.0 min on 16 vCPUs (Intel Xeon).", "Our DFT code, r²SCAN single point with band energies (27 atoms, 54 k-points, bands at 4 k-points): 11 s on 16 vCPUs (Intel Xeon).", "Our DFT code, r²SCAN DFPT Γ-point phonons, permittivity and Born charges with their ground state (27 atoms, 3×3×3 k-mesh, further k-points of its own for the field's response): 81 s on 16 vCPUs (Intel Xeon).", "pydefect, finite-size charge corrections, 13 runs: 1 to 3 s each on 4 vCPUs, summing to 20 s.", "Its runs, timed or not, include those on the perfect crystal, and the semilocal search for the defect's structures."]}}